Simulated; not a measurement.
{"formula": "MnFe6Al5", "space_group": "Cmmm", "property": "relaxed structure and formation energy", "method": {"name": "r²SCAN", "program": "dft", "known_error": "On magnetic metals in our tests, it missed measured formation enthalpies by 0.08 eV per atom and volumes by 2% on average. Its competing phases and elements may have used one too. Put on one zero, their energies agreed within 0.13 meV per atom in nine of ten, but about one magnetic run in fifty ended in another state."}, "notes": ["A learned potential took the relaxation's first steps, and DFT finished it. No distortion of lower symmetry was looked for, except any that an order of spins or orbitals brings, so the crystal may be unstable against one.", "The hull is built from a list of measured and predicted phases of these elements, in the same method. Most of those were relaxed by a learned potential and then loosely by DFT, which in a few left the potential's cell as it was.", "In our tests the cohesive energies of 22 transition metals missed by 0.4 eV per atom on average, and a compound carries its elements' errors in proportion.", "The states at the Fermi level are averaged over about 0.1 eV.", "A label such as Fe1 counts that element's sites, in the structure's order.", "The formation energy is relative to antiferromagnetic δ-Mn (lower in r²SCAN than its usual form), ferromagnetic bcc Fe and fcc Al.", "r²SCAN puts the magnetic metals Cr, Fe and Co too low in energy beside many of their compounds, so one that has been made can seem unstable, most of all where that element is among its competing phases. In our tests, the formation energies of CoSb, Co₂P, Zr₂Co, HfCo₂, FeGe, FeSi and Cr₃Si lay about 0.1 to 0.2 eV per atom above measured ones, but those of Pt's alloys with Cr or Fe (CrPt₃, FePt, FePt₃ and Fe₃Pt) lay about as far below.", "r²SCAN can give a metal moments that are too large, or that the real one lacks, and can choose the wrong order."], "caution": "Some of these results are doubtful; see the notes after them.", "values": {"formation_energy_eV_per_atom": -0.143, "energy_above_hull_meV_per_atom": 108, "cohesive_energy_eV_per_atom": 4.24, "band_gap_eV": 0.0, "states_at_fermi_level_per_eV_per_atom": 0.62, "unenhanced_sommerfeld_coefficient_mJ_per_K2_per_mol_of_atoms": 1.46, "density_g_per_cm3": 5.77, "volume_Å3_per_atom": 12.58, "magnetic_order": "antiferromagnetic", "kind_of_order_is_decided_in_this_method": true, "net_moment_μB_per_formula_unit": 0.0, "dimensions_of_bonding": 3, "is_polar": false, "nearest_neighbours_Å": {"Fe–Al": 2.51, "Mn–Fe": 2.52}, "neighbours": {"Mn": "8 Fe (4 at 2.52 and 4 at 2.58 Å) and 6 Al (2 at 2.75 and 4 at 2.98 Å)", "Fe1": "6 Al (2 at 2.51, 2 at 2.53 and 2 at 2.54 Å), 2 Mn at 2.58 Å and 2 Fe at 2.61 and 2.89 Å", "Fe2": "1 Mn at 2.52 Å, 7 Al at 2.52 to 2.58 Å and 2 Fe at 2.68 and 2.83 Å", "Al1": "8 Fe (4 at 2.51 and 4 at 2.56 Å) and 2 Mn at 2.75 Å", "Al2": "8 Fe (4 at 2.52, 2 at 2.53 and 2 at 2.58 Å), 2 Al at 2.75 Å and 2 Mn at 2.98 Å", "Al3": "8 Fe (2 at 2.52, 2 at 2.54 and 4 at 2.57 Å) and 4 Al (2 at 2.75 and 2 at 2.96 Å)"}, "lowest_mixture_of_other_formulas": [{"formula": "Fe2Al", "space_group": "P-3m1", "share_of_atoms": 0.55, "formation_energy_eV_per_atom": -0.227, "structure_is_from": "Alexandria"}, {"formula": "MnFeAl2", "space_group": "I4/mmm", "share_of_atoms": 0.333, "formation_energy_eV_per_atom": -0.291, "structure_is_from": "our own calculations"}, {"formula": "Fe3Al4", "space_group": "C2/m", "share_of_atoms": 0.117, "formation_energy_eV_per_atom": -0.251, "structure_is_by_analogy": true}], "energy_above_that_mixture_meV_per_atom": 108}, "structure": {"cell": {"a": 4.28, "b": 12.821, "c": 5.503}, "sites": [["Mn", "2a", 0, 0, 0], ["Fe", "4l", 0, 0.5, 0.2628], ["Fe", "8n", 0, 0.1664, 0.2431], ["Al", "2d", 0, 0, 0.5], ["Al", "4i", 0, 0.3382, 0], ["Al", "4j", 0, 0.3296, 0.5]], "relaxed_in": "r²SCAN", "before_relaxation": {"source": "a calculated one from the Alexandria database", "space_group": "Cmmm", "cell": {"a": 4.045, "b": 12.122, "c": 5.71}, "sites": [["Mn", "2a", 0, 0, 0], ["Fe", "4l", 0, 0.5, 0.2466], ["Fe", "8n", 0, 0.1662, 0.2477], ["Al", "2d", 0, 0, 0.5], ["Al", "4i", 0, 0.3356, 0], ["Al", "4j", 0, 0.3345, 0.5]]}}, "notes_on_the_results": {"notes": ["Another structure of this formula, one from Alexandria in space group Cmmm too, with much the same sites, lies 11 meV per atom above the crystal.", "Against the structure on which the magnetic orders were first compared, the lowest one's relaxation strains the crystal by up to 1.6% and shifts atoms by up to 0.14 Å."]}, "run_times": {"relaxation_and_ground_state": ["The learned potential PET-OMat, first guess at the structure, which DFT may not use (12 atoms): 8 s on 4 vCPUs (Intel Xeon).", "r²SCAN single point, 48 runs (spin-polarised): from 10 s (12 atoms, 240 k-points, light settings) to 3.5 min (48 atoms, 80 k-points, light settings) on 4 vCPUs, summing to 36 min.", "r²SCAN single point, 3 runs (24 atoms, spin-polarised): from 4 s to 4 s (both of those: 288 k-points) on one H100 GPU, summing to 11 s.", "r²SCAN single point (24 atoms, 288 k-points, spin-polarised): 49 s on 16 vCPUs (Intel Xeon).", "r²SCAN relaxation, 9 runs (spin-polarised): from 57 s (12 atoms, 270 k-points, 10 steps) to 3.3 min (24 atoms, 120 k-points, 9 steps) on 4 vCPUs, summing to 16 min.", "r²SCAN relaxation (12 atoms, 270 k-points, spin-polarised, 2 steps): 4 s on one H100 GPU.", "r²SCAN single point (12 atoms, 270 k-points, spin-polarised, light settings): 3.9 min on 4 vCPUs (Intel Xeon 6975P-C).", "r²SCAN single point with band energies (24 atoms, 288 k-points, bands at 150 k-points, spin-polarised): 60 s on 16 vCPUs (Intel Xeon 6975P-C).", "Together these used 4.2 vCPU-hours and 15 s of an H100."]}}